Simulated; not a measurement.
{"formula": "La2OSBr2", "space_group": "Pmc2_1", "property": "spin–orbit splittings at the band edges", "method": {"name": "r²SCAN with spin–orbit coupling", "program": "dft", "known_error": "In our tests on 11 semiconductors with no atom heavier than tellurium, r²SCAN's split-off energies were typically 5% under the measured ones (in Carrier and Wei, arXiv:cond-mat/0403409), while its gaps are usually too narrow, and its spin splittings have had only one test against measurement (Sakano et al., arXiv:1205.3005)."}, "notes": ["The bands, and so the gap, were made self-consistent with spin–orbit coupling, with no atom moved.", "Coordinates of k are in the reciprocal axes of the conventional cell.", "The remaining notes are on the crystal's structure and ground state.", "The gap in r²SCAN+rVV10 is typically 20 to 30% too narrow, by our tests."], "caution": "The crystal's structure or ground state is in some doubt; see the notes after the results.", "structure": {"cell": {"a": 4.164, "b": 10.415, "c": 7.283}, "sites": [["La", "2a", 0, 0.0794, 0], ["La", "2b", 0.5, 0.239, 0.416], ["O", "2a", 0, 0.137, 0.3416], ["S", "2b", 0.5, 0.0538, 0.7023], ["Br", "2a", 0, 0.3986, 0.6132], ["Br", "2b", 0.5, 0.3021, 0.0206]], "relaxed_in": "r²SCAN+rVV10", "starting_structure": "a calculated one from the Alexandria database"}, "values": {"r²SCAN_gap_without_the_coupling_eV": 2.91, "r²SCAN_gap_with_the_coupling_eV": 2.84, "valence_top_at": "near k = (0, 0.04, 0)", "conduction_bottom_at": "zone-boundary point k = (0, 0.5, 0)", "valence_split_off_energy_eV": 0.27, "valence_spin_splitting_meV": 12, "valence_spin_splitting_coefficient_α_eV_Å": 0.24, "conduction_spin_splitting_meV": 0, "conduction_spin_splitting_coefficient_α_eV_Å": "under 0.05"}, "ground_state": {"method": "r²SCAN+rVV10", "program": "dft", "energy_above_hull_meV_per_atom": 98, "magnetic_order": "none"}, "notes_on_the_results": {"notes": ["Without the coupling, the valence edge at Γ has three levels within 121 meV. With it, the second pair of levels there lies 75 meV lower than the first, and the third 322 meV lower. That fits one threefold level which the crystal field has split, with a split-off energy of 272 meV, though the levels' orbitals weren't examined.", "Without the coupling, the conduction edge isn't a threefold level that lies clear of the other bands, so it gets no split-off energy.", "Spins at the valence edge: the band's two branches lie 12 meV apart. The edge lies 0.025 Å⁻¹ from Γ, where time reversal makes them meet, and 2.3 meV higher than the band there. Near Γ they part by 2αk, with a linear coefficient α of 0.24 eV Å along [0 1 0] and next to nothing across it. The spins keep mostly to one axis, along [1 0 0]. Their component along it makes up 100% of their squared length, with each direction of k weighted by its splitting squared. Rashba's pattern makes up 55% of the spins' squared length, with the same weights.", "Spins at the conduction edge: the band's two branches lie within 1 meV of each other. Near the zone-boundary point k = (0, 0.5, 0) they have no splitting that is linear in k, or one with a coefficient under 0.05 eV Å. The fit gives about 0.040, which is too small to be resolved here.", "The remaining notes are on the crystal's structure and ground state.", "The crystal's relaxation moved far from the starting structure."]}, "run_times": {"this_property": ["r²SCAN single point, 2 runs (12 atoms): 14 s (36 k-points) and 44 s (126 k-points) on 4 vCPUs (Intel Xeon).", "r²SCAN single point with band energies (12 atoms, 36 k-points, bands at 68 k-points): 12 s on 16 vCPUs (Intel Xeon).", "r²SCAN single point with band energies, 2 runs (12 atoms, 36 k-points): 25 s (bands at 7 k-points) and 29 s (bands at 15 k-points) on 4 vCPUs (Intel Xeon).", "r²SCAN+SOC single point with band energies (12 atoms, 36 k-points, with a search for the band edges over many further k-points): 1.8 min on 16 vCPUs (Intel Xeon).", "Together these used 39 vCPU-minutes."]}}